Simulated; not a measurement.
{"formula": "Ca2Rh5GaB2", "space_group": "P4/mbm", "property": "plasma frequency and Fermi velocity", "method": {"name": "r²SCAN", "program": "The DFT code and BoltzTraP2 26.3.1", "known_error": "In our tests on 28 metals, its plasma frequencies missed the measured ones by 13% in the median and were mostly too high, most of all in the magnets Fe and FeSn, at 1.7 and 2.6 times the measured."}, "notes": ["BoltzTraP2 interpolated the bands from 540 irreducible k-points. The sums over the Fermi surface are at 300 K, without spin–orbit coupling. The plasma frequency is Drude's, unscreened. All electrons are taken to have one mean free path λ, which isn't calculated. Correlations that make electrons heavier are left out."], "values": {"plasma_frequency_eV": 3.65, "rms_fermi_velocity_1e5_m_per_s": 4.97, "resistivity_times_mean_free_path_1e-16_ohm_m2": 19.6, "lowest_plasma_frequency_eV": 3.35, "highest_plasma_frequency_eV": 4.18, "resistivity_times_mean_free_path_along_best_axis_1e-16_ohm_m2": 14.8, "resistivity_times_mean_free_path_along_worst_axis_1e-16_ohm_m2": 23.5}, "structure": {"cell": {"a": 9.619, "c": 2.984}, "sites": [["Ca", "4g", 0.1765, 0.6765, 0], ["Rh", "2c", 0, 0.5, 0.5], ["Rh", "8j", 0.0687, 0.2194, 0.5], ["Ga", "2a", 0, 0, 0], ["B", "4g", 0.3764, 0.8764, 0]], "relaxed_in": "r²SCAN", "starting_structure": "a calculated one from the Alexandria database"}, "ground_state": {"method": "r²SCAN", "program": "dft", "energy_above_hull_meV_per_atom": 3, "magnetic_order": "none"}, "notes_on_the_results": {"notes": ["The plasma frequency is 3.35 eV in the ab plane and 4.18 along c, with a root mean square of 3.65. On their own k-mesh, these sums have 0.28 states per eV and atom at the Fermi level.", "The resistivity times λ is 23.5 × 10⁻¹⁶ Ω m² in the ab plane and 14.8 along c, with a harmonic mean of 19.6."]}, "run_times": {"this_property": ["r²SCAN single point with band energies, 7 runs (20 atoms, 144 k-points): from 18 s (bands at 42 k-points) to 65 s (bands at 320 k-points) on 16 vCPUs (Intel Xeon), summing to 5.4 min.", "BoltzTraP2, band interpolation and Boltzmann transport, 4 runs (20 atoms): from 3 s (13 bands, 42 irreducible k-points) to 6 s (13 bands, 540 irreducible k-points) on 4 vCPUs (AMD EPYC), summing to 18 s.", "Together these used 87 vCPU-minutes."]}}